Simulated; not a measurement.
{"material": "Mo(110) on TaN-ended TaN(10−11) (tungsten carbide structure)", "family": "metal films on conducting carbides and nitrides", "design": {"metal": "Mo(110)", "substrate": "theta-TaN(10-11):TaN"}, "interface": "Mo(110) on TaN-ended TaN(10−11) (tungsten carbide structure)", "metal_structure": "bcc", "model": "A clean film on a clean face, at 0 K. It is strained to a common cell with at least six of its atoms to a layer, and never to a smaller one or a multiple of that, even where the two lattices match, so it usually meets the face at many different sites. The work of adhesion is the work to part them, or twice the metal's surface energy if that is less. The contact angle follows from it by the Young–Dupré equation.", "method": "r²SCAN+rVV10 with PAW at 450 eV, in the DFT code. The learned potential PET-MAD searched for the face's reconstruction and the film's placing, and DFT relaxed the lowest that it found, with the ceramic's lower half held and the film's outer layers rigid. There is no dipole correction. Each material's crystal and surface energy, and an insulator's band edges, were calculated once beforehand, and aren't among this design's timed runs.", "check_against_measurements": {"summary": "The work of adhesion was compared with published wetting, mostly read at second hand (Samsonov 1980, Xiao 1996, Nicholas 1998, Frage 2002, and others). Nearly all is of liquid drops, whose works were divided by 0.78, the median ratio of the liquids' measured tensions to the calculated surface energies. Only six pairs on these crystals were scored, too few for a verdict. Changes between Ag, Cu, Co and Ni on TiN were 0.89 J/m² off, against 1.68 for predicting none. The one change of substrate was 2.7 J/m² off, against a single doubtful angle for Co on ZrN, so the least change is supported only for a change of metal. On TiN and TiC, Ag, Cu, Co and Sn came out 0.5 to 1.2 J/m² too high. Pairs that reacted in the laboratory or were disputed were left out, though some are allowed here, such as Co on TiC. The angle was not scored, and the height is unchecked. Those six are all on the rock salt structure. Two that were found later, Cu on Mo₂C and Ag on Ti₂SnC, were missed by 0.1 and 0.2 J/m². The second was calculated to wet fully, so its value is just twice silver's surface energy. The other structures are unchecked, as are films of Sb, Bi and compounds.", "properties": {"work of adhesion": {"bar": "missed, with an error in a change of 1.30 J/m² where at most 0.45 was allowed, on 4 independent changes where 8 were needed", "least_change_taken_as_resolved": "1.5 J/m²"}}}, "warnings": ["This face's ending names its highest atoms, or an ionic crystal's highest cation, which needn't make up its whole outer plane."], "work_of_adhesion_J_per_m2": 4.46, "work_to_part_J_per_m2": 4.46, "work_to_part_before_sides_relax_J_per_m2": 5.02, "work_to_part_by_PET_MAD_J_per_m2": 3.77, "given_back_as_sides_relax_J_per_m2": {"film": 0.36, "ceramic": 0.19}, "contact_angle_degrees": 71, "metal_surface_energy_J_per_m2": 3.37, "ceramic_surface_energy_mean_of_both_faces_J_per_m2": 3.71, "first_layer_above_highest_ceramic_atom_angstrom": 2.02, "first_layer_to_nearest_ceramic_atom": {"Mo–N": {"least_angstrom": 2.08, "mean_angstrom": 2.46, "film_atoms": 10, "film_atoms_near_the_least": 5, "near_means_within_angstrom": 0.35}, "Mo–Ta": {"least_angstrom": 2.6, "mean_angstrom": 2.74, "film_atoms": 10, "film_atoms_near_the_least": 9, "near_means_within_angstrom": 0.35}}, "in_the_top_angstrom_of_a_cell_of_the_bare_face": "1 N and 1 Ta", "area_angstrom2": 67.5, "film_principal_strains": [0.0308, -0.0632], "angle_as_laid_between_film_shortest_in_plane_bond_and_face_shortest_repeat_degrees": 33.2, "k_mesh": [3, 3, 1], "crystals": ["TaN is indexed in P-6m2, with a = 2.930 Å, c = 2.880 Å, as DFT relaxed it. It started from the Crystallography Open Database's entry 1538016, which PET-MAD relaxed first."], "structure_relaxed_by_PET_MAD": {"cell_angstrom": [[6.127, 5.474, 0.0], [-3.134, 8.212, 0.0], [0.0, 0.0, 27.705]], "elements": ["N", "N", "N", "N", "N", "N", "Ta", "Ta", "Ta", "Ta", "Ta", "Ta", "N", "N", "N", "N", "N", "N", "Ta", "Ta", "Ta", "Ta", "Ta", "Ta", "N", "N", "N", "N", "N", "N", "Ta", "Ta", "Ta", "Ta", "Ta", "Ta", "N", "N", "N", "N", "N", "N", "Ta", "Ta", "Ta", "Ta", "Ta", "Ta", "N", "N", "N", "N", "N", "N", "Ta", "Ta", "Ta", "Ta", "Ta", "Ta", "Mo", "Mo", "Mo", "Mo", "Mo", "Mo", "Mo", "Mo", "Mo", "Mo", "Mo", "Mo", "Mo", "Mo", "Mo", "Mo", "Mo", "Mo", "Mo", "Mo", "Mo", "Mo", "Mo", "Mo", "Mo", "Mo", "Mo", "Mo", "Mo", "Mo", "Mo", "Mo", "Mo", "Mo", "Mo", "Mo", "Mo", "Mo", "Mo", "Mo"], "positions_angstrom": [[-1.096, 5.927, 13.386], [2.023, 8.524, 13.385], [-0.046, 3.138, 13.273], [3.024, 5.899, 13.359], [-2.085, 8.581, 13.327], [0.972, 11.346, 13.242], [1.052, 6.675, 13.124], [4.121, 9.411, 13.095], [2.066, 3.907, 13.153], [5.18, 6.697, 13.086], [0.03, 9.429, 13.108], [3.048, 12.155, 13.083], [0.018, 7.848, 11.495], [3.087, 10.577, 11.49], [1.056, 5.108, 11.505], [4.104, 7.838, 11.484], [2.105, 2.37, 11.501], [5.167, 5.123, 11.483], [-0.978, 5.91, 11.21], [2.079, 8.629, 11.206], [0.06, 3.167, 11.184], [3.124, 5.893, 11.208], [-2.014, 8.633, 11.199], [1.04, 11.379, 11.175], [-1.989, 7.08, 9.601], [1.075, 9.812, 9.596], [-0.944, 4.347, 9.6], [2.116, 7.079, 9.603], [0.1, 1.607, 9.596], [3.157, 4.345, 9.594], [0.07, 7.867, 9.279], [3.134, 10.604, 9.279], [1.115, 5.13, 9.279], [4.179, 7.867, 9.279], [2.16, 2.392, 9.279], [5.224, 5.13, 9.279], [0.121, 6.318, 7.664], [3.185, 9.055, 7.664], [1.166, 3.58, 7.664], [4.23, 6.318, 7.664], [-0.923, 9.055, 7.664], [2.14, 11.792, 7.664], [-1.943, 7.097, 7.373], [1.12, 9.835, 7.373], [-0.899, 4.36, 7.373], [2.165, 7.097, 7.373], [0.146, 1.623, 7.373], [3.21, 4.36, 7.373], [-1.858, 5.562, 5.837], [1.206, 8.299, 5.837], [-0.813, 2.825, 5.837], [2.251, 5.562, 5.837], [-2.902, 8.299, 5.837], [0.161, 11.036, 5.837], [0.141, 6.325, 5.5], [3.205, 9.062, 5.5], [1.186, 3.588, 5.5], [4.25, 6.325, 5.5], [-0.903, 9.062, 5.5], [2.16, 11.799, 5.5], [6.498, 11.369, 15.571], [5.928, 8.671, 15.358], [4.975, 15.569, 15.557], [4.484, 12.89, 15.25], [3.773, 10.164, 15.65], [3.16, 7.36, 15.075], [8.737, 10.206, 15.596], [2.232, 14.136, 15.656], [1.535, 11.455, 15.313], [7.203, 14.231, 15.528], [7.934, 12.187, 17.714], [7.327, 9.393, 17.739], [6.364, 16.268, 17.708], [5.769, 13.502, 17.714], [5.173, 10.788, 17.747], [4.548, 8.035, 17.704], [3.977, 5.31, 17.727], [3.604, 14.893, 17.721], [3.027, 12.166, 17.733], [2.408, 9.416, 17.71], [6.552, 11.469, 19.982], [5.953, 8.732, 19.982], [4.984, 15.575, 19.982], [4.386, 12.838, 19.982], [3.787, 10.1, 19.982], [3.188, 7.363, 19.982], [8.717, 10.1, 19.982], [2.22, 14.206, 19.982], [1.622, 11.469, 19.982], [7.15, 14.206, 19.982], [7.934, 12.153, 22.205], [7.335, 9.416, 22.205], [6.367, 16.259, 22.205], [5.768, 13.522, 22.205], [5.169, 10.784, 22.205], [4.571, 8.047, 22.205], [3.972, 5.31, 22.205], [3.602, 14.89, 22.205], [3.004, 12.153, 22.205], [2.405, 9.416, 22.205]]}, "structure_relaxed_by_DFT": {"cell_angstrom": [[6.127, 5.474, 0.0], [-3.134, 8.212, 0.0], [0.0, 0.0, 27.705]], "elements": ["N", "N", "N", "N", "N", "N", "Ta", "Ta", "Ta", "Ta", "Ta", "Ta", "N", "N", "N", "N", "N", "N", "Ta", "Ta", "Ta", "Ta", "Ta", "Ta", "N", "N", "N", "N", "N", "N", "Ta", "Ta", "Ta", "Ta", "Ta", "Ta", "N", "N", "N", "N", "N", "N", "Ta", "Ta", "Ta", "Ta", "Ta", "Ta", "N", "N", "N", "N", "N", "N", "Ta", "Ta", "Ta", "Ta", "Ta", "Ta", "Mo", "Mo", "Mo", "Mo", "Mo", "Mo", "Mo", "Mo", "Mo", "Mo", "Mo", "Mo", "Mo", "Mo", "Mo", "Mo", "Mo", "Mo", "Mo", "Mo", "Mo", "Mo", "Mo", "Mo", "Mo", "Mo", "Mo", "Mo", "Mo", "Mo", "Mo", "Mo", "Mo", "Mo", "Mo", "Mo", "Mo", "Mo", "Mo", "Mo"], "positions_angstrom": [[-1.085, 5.904, 13.393], [2.025, 8.505, 13.365], [-0.054, 3.142, 13.261], [3.014, 5.89, 13.359], [-2.071, 8.636, 13.377], [0.98, 11.34, 13.244], [1.068, 6.664, 13.097], [4.11, 9.412, 13.076], [2.059, 3.884, 13.121], [5.182, 6.698, 13.083], [0.03, 9.424, 13.082], [3.07, 12.169, 13.107], [0.03, 7.846, 11.504], [3.103, 10.589, 11.502], [1.071, 5.115, 11.509], [4.118, 7.844, 11.491], [2.125, 2.381, 11.489], [5.191, 5.131, 11.499], [-0.975, 5.911, 11.198], [2.086, 8.628, 11.187], [0.063, 3.167, 11.171], [3.129, 5.893, 11.197], [-2.009, 8.638, 11.19], [1.053, 11.382, 11.172], [-1.981, 7.086, 9.596], [1.085, 9.82, 9.591], [-0.939, 4.351, 9.59], [2.126, 7.082, 9.596], [0.109, 1.608, 9.592], [3.17, 4.347, 9.592], [0.07, 7.867, 9.279], [3.134, 10.604, 9.279], [1.115, 5.13, 9.279], [4.179, 7.867, 9.279], [2.16, 2.392, 9.279], [5.224, 5.13, 9.279], [0.121, 6.318, 7.664], [3.185, 9.055, 7.664], [1.166, 3.58, 7.664], [4.23, 6.318, 7.664], [-0.923, 9.055, 7.664], [2.14, 11.792, 7.664], [-1.943, 7.097, 7.373], [1.12, 9.835, 7.373], [-0.899, 4.36, 7.373], [2.165, 7.097, 7.373], [0.146, 1.623, 7.373], [3.21, 4.36, 7.373], [-1.858, 5.562, 5.837], [1.206, 8.299, 5.837], [-0.813, 2.825, 5.837], [2.251, 5.562, 5.837], [-2.902, 8.299, 5.837], [0.161, 11.036, 5.837], [0.141, 6.325, 5.5], [3.205, 9.062, 5.5], [1.186, 3.588, 5.5], [4.25, 6.325, 5.5], [-0.903, 9.062, 5.5], [2.16, 11.799, 5.5], [6.446, 11.384, 15.547], [5.868, 8.688, 15.337], [4.836, 15.485, 15.403], [4.395, 12.822, 15.326], [3.69, 10.136, 15.623], [3.142, 7.351, 15.042], [8.691, 10.208, 15.524], [2.149, 14.079, 15.628], [1.467, 11.42, 15.268], [7.168, 14.203, 15.468], [7.878, 12.156, 17.692], [7.265, 9.366, 17.694], [6.299, 16.247, 17.651], [5.709, 13.507, 17.688], [5.111, 10.771, 17.726], [4.499, 8.01, 17.681], [3.906, 5.294, 17.694], [3.552, 14.87, 17.687], [2.955, 12.136, 17.723], [2.345, 9.384, 17.689], [6.493, 11.449, 19.947], [5.894, 8.711, 19.947], [4.926, 15.554, 19.947], [4.327, 12.817, 19.947], [3.728, 10.08, 19.947], [3.13, 7.343, 19.947], [8.658, 10.08, 19.947], [2.161, 14.186, 19.947], [1.563, 11.449, 19.947], [7.091, 14.186, 19.947], [7.875, 12.133, 22.17], [7.276, 9.396, 22.17], [6.308, 16.239, 22.17], [5.709, 13.501, 22.17], [5.111, 10.764, 22.17], [4.512, 8.027, 22.17], [3.913, 5.29, 22.17], [3.544, 14.87, 22.17], [2.945, 12.133, 22.17], [2.346, 9.396, 22.17]]}, "run_times": ["search of a film's placings with PET-MAD (100 atoms): 68 s on 16 vCPUs (AMD EPYC).", "r²SCAN+rVV10 relaxation of a slab, 5 runs (40 to 100 atoms): 17 to 258 s each on 16 vCPUs (AMD EPYC, Intel Xeon)."]}